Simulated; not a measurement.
{"formula": "WMnIr2", "space_group": "P4/mmm", "property": "magnetocrystalline anisotropy and orbital moments", "method": {"name": "r²SCAN with spin–orbit coupling, in the projected form, by second variation, summed by tetrahedra", "program": "dft", "known_error": "On 20 ferromagnetic metals in our tests, given their measured structures and orders, it had the measured easy direction for 16 and the anisotropy constant within a factor of two for 10, but another order can reverse its sign. r²SCAN has no unique form for spins that can tilt. On 60 random magnets with small cells, in the DFT code but with smearing, older PAW data and coarser k-meshes, the spin–orbit part in its multicollinear form, which we trust less, differed from the projected form's by a median of 21%, and had the other sign for 6. In the projected form, second variation came within 10% of self-consistent runs for 56 of the 58 of those that had both."}, "notes": ["With so heavy an element, second variation can be a third off a self-consistent result.", "The anisotropy is for 0 K, and includes the dipolar energy. We haven't tested the orbital moments against measurements.", "The remaining notes are on the crystal's structure and ground state.", "r²SCAN can give a metal moments that are too large, or that the real one lacks, and can choose the wrong order."], "values": {"anisotropy_constant_MJ_per_m3": -1.57, "anisotropy_energy_meV_per_magnetic_atom": -0.55, "easy_plane_at_right_angles_to": "c", "direction_is_clear_of_the_k_point_error": true, "field_that_turns_it_out_of_the_plane_T": 12, "spin_magnetisation_T": 0.33, "orbital_moments_μB": {"spins along c": {"W": -0.033, "Mn": 0.061, "Ir": 0.045}, "spins along [110]": {"W": -0.032, "Mn": 0.064, "Ir": 0.054}}}, "structure": {"cell": {"a": 3.857, "c": 3.782}, "sites": [["W", "1a", 0, 0, 0], ["Mn", "1c", 0.5, 0.5, 0], ["Ir", "2e", 0, 0.5, 0.5]], "relaxed_in": "r²SCAN", "starting_structure": "a calculated one from the Alexandria database"}, "ground_state": {"method": "r²SCAN", "program": "dft", "energy_above_hull_meV_per_atom": 122, "magnetic_order": "ferrimagnetic"}, "notes_on_the_results": {"notes": ["Spin–orbit coupling is added to the collinear state by second variation. In r²SCAN the spin moments within atomic spheres are W −0.60, Mn 2.75, Ir −0.18 μB. The magnetic atoms are taken to be those of Mn.", "The spins lie in the plane at right angles to c. Along c they cost 0.55 meV per magnetic atom more, so K = −1.57 MJ/m³, to within about 0.26 from the k-points and how they are summed. Within the plane, [110] is easier than a by 0.13 meV per magnetic atom.", "In meV per magnetic atom, the energy along [110] less that along c is made of −0.61 from spin–orbit coupling in second variation with smearing, +0.04 from removing the smearing and +0.02 from the dipolar fields between the atoms (without a sample's shape). Half the change in each element's spin–orbit energy is W −0.12, Mn +0.00, Ir −0.76. That splits what two elements cause together equally between them, and would add up to the first part if second order were exact. Here the shares add up to −0.89, which is far from it, so they are at best a rough guide to which element causes the anisotropy.", "Orbital moments are means over a site's atoms, projected on orthogonalised (Löwdin) atomic orbitals, in second variation, and positive where parallel to the atom's spin.", "As a magnet it has no easy axis, and so no magnetic hardness.", "The dipolar part is summed over the spin density of the run without spin–orbit coupling. It leaves out each atom's field on itself, taking an atom to be all the points that lie nearest to it.", "In its projected form, r²SCAN sees the spin density only along the direction that is being tested, so a tilt of the spins away from that direction has no exchange field.", "The finest k-mesh has 18,522 points. The directions' energies are summed on it by tetrahedra, which have no smearing but converge more slowly with the k-mesh. The density, the spin and orbital moments and the elements' shares have a Gaussian smearing of 0.1 eV. The PAW data and the cutoff, of 627 eV, are the defaults of the DFT code."]}, "run_times": {"this_property": ["r²SCAN single point (4 atoms, 686 k-points, spin-polarised): 20 s on 4 vCPUs (Intel Xeon).", "NumPy and SciPy, dipolar sum over the spin density: 2 s on 4 vCPUs (Intel Xeon).", "r²SCAN single point with force-theorem magnetic anisotropy, continued from the converged state, 2 runs (4 atoms, 686 k-points, spin-polarised): 2.8 min (5,488-point k-mesh for the non-self-consistent bands) and 5.6 min (18,522-point k-mesh for the non-self-consistent bands) on 4 vCPUs (Intel Xeon).", "Together these used 35 vCPU-minutes."]}}